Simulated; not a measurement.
{"formula": "V3Au", "space_group": "Pm-3n", "property": "surface energy and work function", "of": {"face": "(1 0 0)", "termination": "half a plane of V, with V2Au at 1.22 Å beneath it as cut"}, "method": {"name": "r²SCAN on a slab", "program": "dft", "known_error": "In our r²SCAN tests on four faces of Fe and Ni, work functions were 0.25 to 1.0 eV too low, and Fe's mean surface energy matched measurement; other magnets' are untested."}, "notes": ["The slab was started in the crystal's magnetic order, and no other was tried at the face.", "The surface stress is rough: in our test on one face of a metal, it went from 0.8 to 1.9 N/m with the mesh and the thickness.", "The moments are sizes, for each element's outermost atoms, however deep those lie. Each is within a sphere whose radius is about 0.4 of its atom's shortest bond, so a change in that bond at the face changes the value by that alone.", "The cut leaves half of one plane on each side, and a face that ends in a whole plane can have very different values.", "The cut breaks 37.7 V–V (2.44 to 3.00 Å) and 25.2 V–Au (2.72 to 2.74 Å) bonds per nm², for the two new faces together.", "The slab is bare and stoichiometric. A learned potential (PET-OMat) chose its cut and starting positions, from which r²SCAN relaxed it. A reconstruction may have been missed, and no other thickness was tried.", "The values leave out spin–orbit coupling.", "The remaining notes are on the crystal's structure and ground state.", "r²SCAN can give a metal moments that are too large, or that the real one lacks, and can choose the wrong order."], "caution": "The crystal's structure or ground state is in some doubt; see the notes after the results.", "values": {"surface_energy_J_per_m2": 2.4, "work_function_eV": 4.13, "tensile_surface_stress_averaged_over_directions_N_per_m": 1.0, "outer_atoms_move_out_from_slab_middle_A": {"V": -0.09}, "moment_within_spheres_of_topmost_atoms_μB": {"V": 1.94}, "their_moment_within_spheres_in_the_crystal_μB": {"V": 1.15}}, "structure": {"cell": {"a": 4.884}, "sites": [["V", "6c", 0.25, 0, 0.5], ["Au", "2a", 0, 0, 0]], "relaxed_in": "r²SCAN", "starting_structure": "a calculated one from the Materials Project", "slab": {"atoms": 48, "thickness_A": 14.7, "surface_cell": {"a": 6.89, "b": 6.93, "gamma": 90.0}}}, "ground_state": {"method": "r²SCAN", "program": "dft", "energy_above_hull_meV_per_atom": 0, "magnetic_order": "antiferromagnetic"}, "notes_on_the_results": {"notes": ["Another cut of this face gives 2.35 J/m², as the mean of its two sides.", "Another cut of this face gives 2.37 J/m², as the mean of its two sides.", "The remaining notes are on the crystal's structure and ground state.", "In its magnetic order, a distortion strains the crystal by up to 0.6%, which is averaged out in the structure that is given."]}, "run_times": {"this_property": ["The learned potential PET-OMat, first guess at the structure, which DFT may not use (8 atoms): 7 s on 4 vCPUs (Intel Xeon).", "The learned potential PET-OMat, screening and relaxations of candidate slabs, 3 runs (at most 96 atoms): from 33 s (1 face) to 93 s (8 faces) on 16 vCPUs (Intel Xeon), summing to 3.1 min.", "r²SCAN relaxation in a fixed cell, 6 runs (spin-polarised, cell with vacuum): from 13 min (32 atoms, 36 k-points, 5 steps) to 2.1 h (48 atoms, 36 k-points, 7 steps) on 16 vCPUs (AMD EPYC), summing to 5.9 h.", "r²SCAN single point, 10 runs (spin-polarised): from 2.2 min (8 atoms, 2,016 k-points) to 22 min (24 atoms, 144 k-points, cell with vacuum) on 16 vCPUs, summing to 1.7 h.", "r²SCAN single point (48 atoms, 72 k-points, spin-polarised, cell with vacuum): 15 min on 32 vCPUs (AMD EPYC).", "r²SCAN relaxation in a fixed cell, unfinished (64 atoms, 24 k-points, spin-polarised, cell with vacuum): 7.0 h on 16 vCPUs (Intel Xeon).", "Together these used 242 vCPU-hours.", "These runs were for 7 cuts of its faces together."]}}